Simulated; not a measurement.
{"formula": "Y3Mg3AgAl2", "space_group": "P-62m", "property": "plasma frequency and Fermi velocity", "method": {"name": "r²SCAN", "program": "The DFT code and BoltzTraP2 26.3.1", "known_error": "In our tests on 28 metals, its plasma frequencies missed the measured ones by 13% in the median and were mostly too high, most of all in the magnets Fe and FeSn, at 1.7 and 2.6 times the measured."}, "notes": ["BoltzTraP2 interpolated the bands from 220 irreducible k-points. The sums over the Fermi surface are at 300 K, without spin–orbit coupling. The plasma frequency is Drude's, unscreened. All electrons are taken to have one mean free path λ, which isn't calculated. Correlations that make electrons heavier are left out."], "structure": {"cell": {"a": 7.446, "c": 4.418}, "sites": [["Y", "3f", 0.4194, 0, 0], ["Mg", "3g", 0.7576, 0, 0.5], ["Ag", "1a", 0, 0, 0], ["Al", "2d", "1/3", "2/3", 0.5]], "relaxed_in": "r²SCAN", "starting_structure": "a calculated one from the Open Quantum Materials Database"}, "values": {"plasma_frequency_eV": 3.03, "rms_fermi_velocity_1e5_m_per_s": 4.52, "resistivity_times_mean_free_path_1e-16_ohm_m2": 26.2, "lowest_plasma_frequency_eV": 1.88, "highest_plasma_frequency_eV": 4.52, "resistivity_times_mean_free_path_along_best_axis_1e-16_ohm_m2": 11.5, "resistivity_times_mean_free_path_along_worst_axis_1e-16_ohm_m2": 72.0}, "ground_state": {"method": "r²SCAN", "program": "dft", "energy_above_hull_meV_per_atom": 0, "magnetic_order": "none"}, "notes_on_the_results": {"notes": ["The plasma frequency is 1.88 eV in the ab plane and 4.52 along c, with a root mean square of 3.03. On their own k-mesh, these sums have 0.41 states per eV and atom at the Fermi level.", "The resistivity times λ is 72.0 × 10⁻¹⁶ Ω m² in the ab plane and 11.5 along c, with a harmonic mean of 26.2."]}, "run_times": {"this_property": ["r²SCAN single point with band energies, 2 runs (9 atoms, 243 k-points): 23 s (bands at 48 k-points) and 29 s (bands at 96 k-points) on 4 vCPUs (AMD EPYC).", "r²SCAN single point with band energies, 3 runs (9 atoms, 243 k-points): from 13 s (bands at 220 k-points) to 18 s (bands at 320 k-points) on 16 vCPUs (AMD EPYC), summing to 44 s.", "BoltzTraP2, band interpolation and Boltzmann transport, 3 runs (9 atoms, 7 bands): from 4 s (48 irreducible k-points) to 4 s (220 irreducible k-points) on 4 vCPUs (Intel Xeon), summing to 12 s.", "Together these used 16 vCPU-minutes."]}}